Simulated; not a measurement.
{"formula": "C18H12CuKN2O2", "space_group": "P-1", "property": "electric field gradients and quadrupole couplings", "method": {"name": "r²SCAN+rVV10", "program": "dft", "known_error": "In our tests on 74 crystals, 83 quadrupole couplings of various elements lay typically 10% from the measured ones, and within 25% four times in five, though small ones can be far off."}, "notes": ["The gradients are for atoms at rest. Vzz is the tensor's principal value of largest size. A coupling is the size of eQVzz/h, for the isotope's tabulated quadrupole moment Q (Stone, IAEA, INDC(NDS)-0833, 2021). A site's number counts its element's sites in the structure's order.", "Our tests had no ²H, and no ¹⁴N in a molecule. Where water or a CH₃, NH₃ or NH₄ group turns, a measured coupling is an average, and can be far smaller.", "The remaining notes are on the crystal's structure and ground state.", "r²SCAN binds monovalent Cu in oxides too weakly against divalent Cu and the metal, by about 0.1 eV for each Cu atom in our test against measurement. So it makes Cu₂O unstable against CuO and Cu, though the real one is stable.", "r²SCAN+rVV10 puts Cu's and Ag's filled d levels too high, so such a compound's gap is typically 0.6 to 1.1 eV too narrow, and can close."], "caution": "Some of these results are doubtful; see the notes after them.", "structure": {"cell": {"a": 7.269, "b": 10.277, "c": 10.845, "alpha": 72.31, "beta": 71.39, "gamma": 80.5}, "sites": [["K", "2i", 0.2396, 0.0781, 0.4853], ["Cu", "2i", 0.3267, 0.8218, 0.3399], ["C", "2i", 0.0066, 0.4455, 0.7635], ["C", "2i", 0.0423, 0.309, 0.266], ["C", "2i", 0.08, 0.4433, 0.1878], ["C", "2i", 0.0841, 0.7184, 0.603], ["C", "2i", 0.1357, 0.4671, 0.6315], ["C", "2i", 0.1723, 0.603, 0.5508], ["C", "2i", 0.1848, 0.9974, 0.1186], ["C", "2i", 0.1839, 0.1114, 0.0081], ["C", "2i", 0.2372, 0.3593, 0.5756], ["C", "2i", 0.297, 0.7354, 0.8984], ["C", "2i", 0.3047, 0.8523, 0.789], ["C", "2i", 0.3172, 0.207, 0.9698], ["C", "2i", 0.36, 0.3895, 0.4463], ["C", "2i", 0.3831, 0.5264, 0.3721], ["C", "2i", 0.415, 0.7129, 0.9815], ["C", "2i", 0.4416, 0.0717, 0.1556], ["C", "2i", 0.4325, 0.9531, 0.7591], ["C", "2i", 0.4501, 0.1908, 0.0452], ["O", "2i", 0.1227, 0.8418, 0.5277], ["O", "2i", 0.4491, 0.0623, 0.6574], ["N", "2i", 0.2949, 0.6311, 0.4221], ["N", "2i", 0.3111, 0.9762, 0.1896], ["H", "2i", -0.0247, 0.342, 0.8238], ["H", "2i", 0.0819, 0.9201, 0.1507], ["H", "2i", 0.0763, 0.123, 0.9552], ["H", "2i", 0.1077, 0.2235, 0.224], ["H", "2i", 0.1798, 0.4583, 0.0867], ["H", "2i", 0.194, 0.6615, 0.9166], ["H", "2i", 0.21, 0.8643, 0.726], ["H", "2i", 0.2243, 0.2544, 0.6382], ["H", "2i", 0.3179, 0.2961, 0.8846], ["H", "2i", 0.4075, 0.6219, 0.0655], ["H", "2i", 0.4472, 0.3109, 0.4002], ["H", "2i", 0.4797, 0.5512, 0.2702]], "relaxed_in": "r²SCAN+rVV10", "starting_structure": "a measured one from the Crystallography Open Database"}, "values": {"sites": {"K": {"Vzz_1e21_V_per_m2": 2.43, "asymmetry": 0.85, "isotope": "39K", "quadrupole_coupling_size_MHz": 3.54, "highest_NQR_line_MHz": 1.97}, "Cu": {"Vzz_1e21_V_per_m2": -6.29, "asymmetry": 0.64, "Vzz_axis": "at 14° to its shortest bond (to N)", "isotope": "63Cu", "quadrupole_coupling_size_MHz": 33.5, "highest_NQR_line_MHz": 17.9}, "C1": {"Vzz_1e21_V_per_m2": 1.55, "asymmetry": 0.57}, "C2": {"Vzz_1e21_V_per_m2": 1.58, "asymmetry": 0.26}, "C3": {"Vzz_1e21_V_per_m2": 3.13, "asymmetry": 0.2}, "C4": {"Vzz_1e21_V_per_m2": -2.8, "asymmetry": 0.84}, "C5": {"Vzz_1e21_V_per_m2": 2.86, "asymmetry": 0.17}, "C6": {"Vzz_1e21_V_per_m2": -2.14, "asymmetry": 0.4}, "C7": {"Vzz_1e21_V_per_m2": 2.27, "asymmetry": 0.88}, "C8": {"Vzz_1e21_V_per_m2": 2.69, "asymmetry": 0.22}, "C9": {"Vzz_1e21_V_per_m2": 3.25, "asymmetry": 0.18}, "C10": {"Vzz_1e21_V_per_m2": 3.25, "asymmetry": 0.16}, "C11": {"Vzz_1e21_V_per_m2": 1.69, "asymmetry": 0.18}, "C12": {"Vzz_1e21_V_per_m2": 3.25, "asymmetry": 0.21}, "C13": {"Vzz_1e21_V_per_m2": 2.63, "asymmetry": 0.26}, "C14": {"Vzz_1e21_V_per_m2": 2.37, "asymmetry": 0.85}, "C15": {"Vzz_1e21_V_per_m2": 1.61, "asymmetry": 0.5}, "C16": {"Vzz_1e21_V_per_m2": -2.08, "asymmetry": 0.41}, "C17": {"Vzz_1e21_V_per_m2": -2.74, "asymmetry": 0.92}, "C18": {"Vzz_1e21_V_per_m2": 2.84, "asymmetry": 0.21}, "O1": {"Vzz_1e21_V_per_m2": 12.5, "asymmetry": 0.56, "isotope": "17O", "quadrupole_coupling_size_MHz": 7.76, "highest_NQR_line_MHz": 2.21}, "O2": {"Vzz_1e21_V_per_m2": 12.6, "asymmetry": 0.59, "isotope": "17O", "quadrupole_coupling_size_MHz": 7.79, "highest_NQR_line_MHz": 2.2}, "N1": {"Vzz_1e21_V_per_m2": -6.0, "asymmetry": 0.1, "isotope": "14N", "quadrupole_coupling_size_MHz": 2.97, "highest_NQR_line_MHz": 2.3}, "N2": {"Vzz_1e21_V_per_m2": -6.31, "asymmetry": 0.14, "isotope": "14N", "quadrupole_coupling_size_MHz": 3.12, "highest_NQR_line_MHz": 2.45}, "H1": {"Vzz_1e21_V_per_m2": 2.94, "asymmetry": 0.09, "isotope": "2H", "quadrupole_coupling_size_MHz": 0.203, "highest_NQR_line_MHz": 0.157}, "H2": {"Vzz_1e21_V_per_m2": 2.9, "asymmetry": 0.09, "isotope": "2H", "quadrupole_coupling_size_MHz": 0.201, "highest_NQR_line_MHz": 0.155}, "H3": {"Vzz_1e21_V_per_m2": 2.98, "asymmetry": 0.07, "isotope": "2H", "quadrupole_coupling_size_MHz": 0.206, "highest_NQR_line_MHz": 0.158}, "H4": {"Vzz_1e21_V_per_m2": 2.93, "asymmetry": 0.08, "isotope": "2H", "quadrupole_coupling_size_MHz": 0.203, "highest_NQR_line_MHz": 0.156}, "H5": {"Vzz_1e21_V_per_m2": 2.88, "asymmetry": 0.06, "isotope": "2H", "quadrupole_coupling_size_MHz": 0.199, "highest_NQR_line_MHz": 0.152}, "H6": {"Vzz_1e21_V_per_m2": 2.85, "asymmetry": 0.05, "isotope": "2H", "quadrupole_coupling_size_MHz": 0.197, "highest_NQR_line_MHz": 0.15}, "H7": {"Vzz_1e21_V_per_m2": 2.86, "asymmetry": 0.1, "isotope": "2H", "quadrupole_coupling_size_MHz": 0.198, "highest_NQR_line_MHz": 0.153}, "H8": {"Vzz_1e21_V_per_m2": 2.79, "asymmetry": 0.08, "isotope": "2H", "quadrupole_coupling_size_MHz": 0.193, "highest_NQR_line_MHz": 0.148}, "H9": {"Vzz_1e21_V_per_m2": 2.87, "asymmetry": 0.07, "isotope": "2H", "quadrupole_coupling_size_MHz": 0.198, "highest_NQR_line_MHz": 0.152}, "H10": {"Vzz_1e21_V_per_m2": 2.92, "asymmetry": 0.1, "isotope": "2H", "quadrupole_coupling_size_MHz": 0.202, "highest_NQR_line_MHz": 0.156}, "H11": {"Vzz_1e21_V_per_m2": 2.85, "asymmetry": 0.08, "isotope": "2H", "quadrupole_coupling_size_MHz": 0.197, "highest_NQR_line_MHz": 0.152}, "H12": {"Vzz_1e21_V_per_m2": 2.9, "asymmetry": 0.08, "isotope": "2H", "quadrupole_coupling_size_MHz": 0.2, "highest_NQR_line_MHz": 0.154}}}, "ground_state": {"method": "r²SCAN+rVV10", "program": "dft", "energy_above_hull_meV_per_atom": 196, "magnetic_order": "none"}, "notes_on_the_results": {"notes": ["By Löwdin's projections, Cu's d orbitals hold 9.66 electrons, and dxy + dx²−y² − (dxz + dyz)/2 − dz² is +0.18, with z along the axis of Vzz. These counts move charge from anions to cations, so they compare only between sites with like neighbours, and to about 0.03 electron. A positive imbalance makes Vzz more positive, but uneven p orbitals, which aren't counted, often outweigh it.", "Where the asymmetry is near 1, Vzz's sign and axis say little.", "The remaining notes are on the crystal's structure and ground state.", "Its volume ends 6% smaller than in the measured structure from which it began. The calculation leaves out thermal and zero-point expansion."]}, "run_times": {"this_property": ["r²SCAN+rVV10 single point with electric field gradients (72 atoms, 60 k-points): 40 s on 16 vCPUs (AMD EPYC).", "r²SCAN+rVV10 single point (72 atoms, 60 k-points): 71 s on 16 vCPUs (AMD EPYC).", "Together these used 30 vCPU-minutes."]}}